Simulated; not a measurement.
{"formula": "La2(CN2)3", "space_group": "R-3c", "property": "band gap under pressure", "method": {"name": "r²SCAN, from cells of slightly less and more volume with the shape and atoms relaxed, at 0 K", "program": "dft", "known_error": "In our tests of r²SCAN on nine mostly stiff crystals without moments, the gap's dE/d ln V was on average 1.0 eV from the measured one and its dE/dP 7 meV per GPa, though a soft crystal's error per GPa can be many times that."}, "notes": ["The remaining notes are on the crystal's structure and ground state.", "The gap in r²SCAN is typically 20 to 30% too narrow, by our tests."], "structure": {"cell": {"a": 6.986, "c": 30.289}, "sites": [["La", "12c", 0, 0, 0.1603], ["C", "18e", 0.2794, 0, 0.25], ["N", "36f", 0.017, 0.4273, 0.9541]], "relaxed_in": "r²SCAN", "starting_structure": "a guess, made by putting other elements into another crystal's structure, and relaxing or resizing it with learned potentials"}, "values": {"gap_slope_with_pressure_meV_per_GPa": 31.9, "gap_slope_with_log_volume_eV": -1.95, "least_direct_gap_slope_with_log_volume_eV": -2.52, "hydrostatic_bulk_modulus_GPa": 61.0}, "ground_state": {"method": "r²SCAN", "program": "dft", "energy_above_hull_meV_per_atom": 47, "band_gap_eV": 4.09, "magnetic_order": "none"}, "notes_on_the_results": {"notes": ["With 2% less and more volume (steps of 0.02 in ln V), and the shape and atoms relaxed, the pressure changes by +1.26 and −1.18 GPa, which is a bulk modulus of 61.0 GPa. Each 1% of volume changes a by 0.51% and c by −0.01%.", "The r²SCAN gap changes by +36 meV when squeezed and by −42 meV when stretched, so dE/d ln V is −1.95 eV and dE/dP is 31.9 meV per GPa.", "The least direct gap changes by +48 meV when squeezed and by −52 meV when stretched, so its dE/d ln V is −2.52 eV and its dE/dP is 41.2 meV per GPa.", "The remaining notes are on the crystal's structure and ground state.", "The crystal lies 47 meV per atom above another structure of this formula, one built by analogy with a form of Ce₂C₃N₆, in space group C2/m."]}, "run_times": {"this_property": ["r²SCAN relaxation in a fixed cell, 5 runs (22 atoms, 108 k-points): from 9 s to 16 s (both of those: 4 steps) on 16 vCPUs, summing to 56 s.", "r²SCAN single point with band energies, 3 runs (22 atoms, 25 k-points, bands at 27 k-points): 5 to 7 s each on 16 vCPUs, summing to 18 s.", "Together these used 20 vCPU-minutes."]}}